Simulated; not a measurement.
{"formula": "BaCuP2O7", "space_group": "P-1", "property": "refractive index and optical absorption", "method": {"name": "r²SCAN by independent particles, moved to HSE06's gap, without excitons, local fields, phonons or spin–orbit coupling", "program": "dft", "known_error": "We have no test on magnets, and in our tests on 54 other crystals with direct gaps over 1.2 eV, it missed the refractive index measured below the gap by 3% on average."}, "notes": ["The onsets share the error of HSE06's gap. In our tests on nine magnetic oxides of copper, HSE06's gap was always wider than the measured one, by 1.4 eV on average.", "The remaining notes are on the crystal's structure and ground state.", "r²SCAN can choose the wrong magnetic order, or give one to a crystal that really has none."], "caution": "Some of these results are doubtful; see the notes after them.", "structure": {"cell": {"a": 5.225, "b": 7.424, "c": 7.598, "alpha": 76.93, "beta": 91.38, "gamma": 84.25}, "sites": [["Ba", "2i", 0.3056, 0.2764, 0.0732], ["Cu", "2i", 0.3197, 0.1442, 0.5982], ["P", "2i", 0.2115, 0.6885, 0.5981], ["P", "2i", 0.1894, 0.7661, 0.217], ["O", "2i", -0.0719, 0.8811, 0.2111], ["O", "2i", -0.0632, 0.781, 0.6012], ["O", "2i", 0.2818, 0.5234, 0.75], ["O", "2i", 0.2261, 0.6205, 0.4103], ["O", "2i", 0.2015, 0.6563, 0.0726], ["O", "2i", 0.4128, 0.888, 0.2051], ["O", "2i", 0.4091, 0.8325, 0.5837]], "relaxed_in": "r²SCAN", "starting_structure": "a calculated one from the Open Quantum Materials Database"}, "values": {"refractive_index_at_long_wavelengths": 1.67, "electronic_permittivity": 2.8, "refractive_index_at_589_nm": 1.69, "refractive_index_at_589_nm_by_polarisation": {"along b": 1.64, "nearly perpendicular to the ab plane": 1.69, "perpendicular to the bc plane": 1.75}, "birefringence_at_long_wavelengths": 0.097, "birefringence_at_589_nm": 0.113, "abbe_number": 51, "onset_of_direct_absorption_at_1_per_μm_eV": 4.36, "onset_above_band_gap_eV": 0.04, "onset_of_direct_absorption_at_10_per_μm_eV": 4.6, "direct_absorption_at_589_nm_per_μm": 0, "efficiency_of_an_ideal_solar_cell_0.5_μm_thick_by_direct_absorption_percent": 0.0}, "ground_state": {"method": "r²SCAN", "program": "dft", "energy_above_hull_meV_per_atom": 0, "magnetic_order": "antiferromagnetic"}, "notes_on_the_results": {"notes": ["Every transition is moved up by 2.51 eV, which makes the least direct gap 4.36 eV, as in HSE06. The band gap in HSE06 is 4.32 eV, and without phonons nothing is absorbed between the two.", "The transition across r²SCAN's least direct gap is forbidden or nearly so: its Kane energy 2|p|²/m is under 0.01 eV. No transition at that point up to 3.0 eV higher has a mean Kane energy of 1 eV.", "The polarisations' onsets lie close together: their spread, from where one reaches 1 per μm to where all do, is 0.02 eV.", "Up to 11 eV, the mean ε₂, smoothed by 0.1 eV, has peaks of 0.84 at 4.7 eV, 1.1 at 5.9 eV and 0.77 at 8.7 eV.", "The shift exceeds the gap that it corrects, so the strength of the absorption near the edge is uncertain. Where that absorption is strong, the index is uncertain too, even at long wavelengths. In a magnet one shift for all transitions is crude, and those within an ion's own shell, which colour many such crystals, are missing. Local fields, which are strong in a molecule or a molecular ion, would lower the index most along its bonds, and can halve the birefringence.", "The remaining notes are on the crystal's structure and ground state.", "The crystal's relaxation moved far from the starting structure.", "Without a U, the gap in r²SCAN of a compound with moments on an open d shell can be several times too narrow."]}, "run_times": {"this_property": ["HSE06 single point with band energies (44 atoms, 12 k-points, bands at 8 k-points, spin-polarised): 58 s on 32 vCPUs (AMD EPYC).", "r²SCAN single point with independent-particle optics (44 atoms, 72 k-points, 307 bands, k·p interpolation between the k-points, spin-polarised): 3.1 min on 16 vCPUs (AMD EPYC).", "r²SCAN single point with independent-particle optics (44 atoms, 72 k-points, 1 k-point for the optics, 81 empty bands, spin-polarised): 73 s on 16 vCPUs (AMD EPYC).", "Together these used 99 vCPU-minutes."]}}